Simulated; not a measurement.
{"formula": "IrSn2", "space_group": "Cmce", "property": "relaxed structure and formation energy", "method": {"name": "r²SCAN", "program": "our DFT code", "known_error": "On alloys and other crystals with few anions or none in our tests, it missed measured formation enthalpies by 0.05 eV per atom and volumes by 1.5% on average. Its competing phases and elements may have used any of our builds. Put on one zero, their energies agreed within 0.13 meV per atom in nine of ten, but about one magnetic run in fifty ended in another state."}, "notes": ["A learned potential took the relaxation's first steps, and DFT finished it. No distortion of lower symmetry was looked for, except any that an order of spins or orbitals brings, so the crystal may be unstable against one.", "The values with spin–orbit coupling rest on a further run, with no atom moved. All the others leave it out. In our tests on six compounds, our DFT code and VASP differed by 0.01 eV per atom on average in the coupling's effect on the formation energy.", "The hull is built from a list of measured and predicted phases of these elements, in the same method. Most of those were relaxed by a learned potential and then loosely by DFT, which in a few left the potential's cell as it was.", "In our tests the cohesive energies of 22 transition metals missed by 0.4 eV per atom on average, and a compound carries its elements' errors in proportion.", "The states at the Fermi level are averaged over about 0.1 eV.", "A label such as Sn1 counts that element's sites, in the structure's order.", "The formation energy is relative to fcc Ir and grey Sn.", "r²SCAN puts grey tin, the reference for Sn, about 0.1 eV per atom too far below white tin, the metal (against the real difference in Mehl et al., arXiv:2010.07168). So a metal's formation energy can be about 0.1 eV too high for each Sn atom, as our fit to measured intermetallics also finds, with a wide scatter. That changes its energy above the hull only where elemental Sn is a competing phase."], "structure": {"cell": {"a": 12.232, "b": 6.357, "c": 6.36}, "sites": [["Ir", "8d", 0.1194, 0, 0], ["Sn", "8e", 0.25, 0.2456, 0.25], ["Sn", "8f", 0, 0.1597, 0.6596]], "relaxed_in": "r²SCAN", "before_relaxation": {"source": "a guess, made by putting other elements into another crystal's structure, and relaxing or resizing it with learned potentials", "space_group": "Cmce", "cell": {"a": 12.221, "b": 6.371, "c": 6.369}, "sites": [["Ir", "8d", 0.1175, 0, 0], ["Sn", "8e", 0.25, 0.2469, 0.25], ["Sn", "8f", 0, 0.157, 0.6575]]}}, "values": {"formation_energy_eV_per_atom": -0.272, "energy_above_hull_meV_per_atom": 26, "cohesive_energy_eV_per_atom": 4.82, "band_gap_eV": 0.0, "states_at_fermi_level_per_eV_per_atom": 0.28, "unenhanced_sommerfeld_coefficient_mJ_per_K2_per_mol_of_atoms": 0.66, "density_g_per_cm3": 11.54, "volume_Å3_per_atom": 20.6, "magnetic_order": "none", "formation_energy_with_spin_orbit_eV_per_atom": -0.253, "band_gap_with_spin_orbit_eV": 0.0, "states_at_fermi_level_with_spin_orbit_per_eV_per_atom": 0.29, "dimensions_of_bonding": 3, "is_polar": false, "nearest_neighbours_Å": {"Ir–Sn": 2.74}, "neighbours": {"Ir": "8 Sn (2 at 2.74, 2 at 2.77 and 4 at 2.80 Å) and 1 Ir at 2.92 Å", "Sn1": "4 Ir (2 at 2.74 and 2 at 2.77 Å) and 6 Sn (2 at 3.17 and 4 at 3.18 Å)", "Sn2": "4 Ir at 2.80 Å and 7 Sn (1 at 2.87, 2 at 3.17 and 4 at 3.38 Å)"}, "lowest_mixture_of_other_formulas": [{"formula": "Ir3Sn7", "space_group": "Im-3m", "share_of_atoms": 0.714, "formation_energy_eV_per_atom": -0.246, "structure_is_from": "the Materials Project"}, {"formula": "Ir5Sn7", "space_group": "I4mm", "share_of_atoms": 0.286, "formation_energy_eV_per_atom": -0.272, "structure_is_from": "the Materials Project"}], "energy_above_that_mixture_meV_per_atom": -19}, "measured": ["Measured on IrSn2 (Fm-3m): band gap 0 eV (a metal, no gap).", "Measured on Sn2Ir (Fm-3m): volume 21.22 Å³/atom (diffraction)."], "notes_on_the_results": {"notes": ["The crystal lies 26 meV per atom above another structure of this formula, a measured one (COD 9009019) in space group Fm-3m. That structure has a formation energy of −0.298 eV per atom and 21.5 Å³ per atom, and is listed with 3 atoms in its primitive cell. On its own mesh of k-points, that structure's gap is zero in r²SCAN.", "The relaxed crystal is itself among the listed phases, one built by analogy with a form of RhSn₂.", "No lower state came from starting with parallel spins.", "It has no gap, as the valence and conduction bands overlap, by at least 0.58 eV.", "With spin–orbit coupling it has no gap, as the valence and conduction bands overlap by at least 0.42 eV. Without it there is none, as they overlap by at least 0.58 eV. The two overlaps come from different k-points, so a change in them needn't all be the coupling's."]}, "run_times": {"relaxation_and_ground_state": ["The learned potential PET-MAD, first guess at the structure, which DFT may not use (12 atoms): 13 s on 4 vCPUs (AMD EPYC).", "Our DFT code, r²SCAN single point, 4 runs (12 atoms): from 20 s (36 k-points, spin-polarised) to 36 s (144 k-points, spin-polarised, light settings) on 4 vCPUs (Intel Xeon), summing to 1.7 min.", "Our DFT code, r²SCAN single point (12 atoms, 360 k-points): 21 s on 16 vCPUs (Intel Xeon).", "Our DFT code, r²SCAN relaxation (12 atoms, 144 k-points, 5 steps): 12 s on 16 vCPUs (Intel Xeon).", "Our DFT code, r²SCAN single point with band energies, 4 runs (12 atoms, 200 k-points): from 16 s (bands at 36 k-points) to 38 s (bands at 554 k-points) on 16 vCPUs (Intel Xeon), summing to 1.8 min.", "Our DFT code, r²SCAN single point with density of states (12 atoms, 90 k-points, 720-point k-mesh for the density of states): 22 s on 16 vCPUs (Intel Xeon).", "Our DFT code, r²SCAN+SOC single point with density of states (12 atoms, 90 k-points, 720-point k-mesh for the density of states): 68 s on 16 vCPUs (Intel Xeon).", "Our DFT code, r²SCAN+SOC single point with band energies (12 atoms, 90 k-points, bands at 13 k-points): 26 s on 16 vCPUs (Intel Xeon).", "Together these used 76 vCPU-minutes."]}}